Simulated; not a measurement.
{"formula": "Sc2RuCu", "space_group": "Fm-3m", "property": "relaxed structure and formation energy", "method": {"name": "r²SCAN", "program": "dft", "known_error": "On alloys and other crystals with few anions or none in our tests, it missed measured formation enthalpies by 0.05 eV per atom and volumes by 1.5% on average. Its competing phases and elements may have used any of our builds. Put on one zero, their energies agreed within 0.13 meV per atom in nine of ten, but about one magnetic run in fifty ended in another state."}, "notes": ["A learned potential took the relaxation's first steps, and DFT finished it. No distortion of lower symmetry was looked for, except any that an order of spins or orbitals brings, so the crystal may be unstable against one.", "The hull is built from a list of measured and predicted phases of these elements, in the same method. Most of those were relaxed by a learned potential and then loosely by DFT, which in a few left the potential's cell as it was.", "In our tests the cohesive energies of 22 transition metals missed by 0.4 eV per atom on average, and a compound carries its elements' errors in proportion.", "The states at the Fermi level are averaged over about 0.1 eV.", "The formation energy is relative to hcp Sc (ferromagnetic in r²SCAN, unlike the real metal; the moments lower that metal by about 40 meV per Sc atom), hcp Ru and fcc Cu.", "The relaxed crystal is itself among the listed phases, one from the Materials Project."], "caution": "Some of these results are doubtful; see the notes after them.", "structure": {"cell": {"a": 6.419}, "sites": [["Sc", "8c", 0.25, 0.25, 0.25], ["Ru", "4a", 0, 0, 0], ["Cu", "4b", 0.5, 0.5, 0.5]], "relaxed_in": "r²SCAN", "before_relaxation": {"source": "a calculated one from the Open Quantum Materials Database", "space_group": "Fm-3m", "cell": {"a": 6.446}, "sites": [["Sc", "8c", 0.25, 0.25, 0.25], ["Ru", "4a", 0, 0, 0], ["Cu", "4b", 0.5, 0.5, 0.5]]}}, "values": {"formation_energy_eV_per_atom": -0.474, "energy_above_hull_meV_per_atom": 15, "cohesive_energy_eV_per_atom": 5.04, "band_gap_eV": 0.0, "states_at_fermi_level_per_eV_per_atom": 0.56, "unenhanced_sommerfeld_coefficient_mJ_per_K2_per_mol_of_atoms": 1.31, "density_g_per_cm3": 6.39, "volume_Å3_per_atom": 16.53, "magnetic_order": "none", "dimensions_of_bonding": 3, "is_polar": false, "nearest_neighbours_Å": {"Sc–Cu": 2.78, "Sc–Ru": 2.78}, "neighbours": {"Sc": "4 Cu at 2.78 Å, 4 Ru at 2.78 Å and 6 Sc at 3.21 Å", "Ru": "8 Sc at 2.78 Å and 6 Cu at 3.21 Å", "Cu": "8 Sc at 2.78 Å and 6 Ru at 3.21 Å"}, "lowest_mixture_of_other_formulas": [{"formula": "Sc3Ru2Cu", "space_group": "P4/mmm", "share_of_atoms": 0.5, "formation_energy_eV_per_atom": -0.532, "structure_is_from": "OQMD"}, {"formula": "Sc3RuCu2", "space_group": "P4/mmm", "share_of_atoms": 0.5, "formation_energy_eV_per_atom": -0.417, "structure_is_from": "OQMD"}], "energy_above_that_mixture_meV_per_atom": 1}, "notes_on_the_results": {"notes": ["The crystal lies 15 meV per atom above another structure of this formula, one from OQMD in space group P4/mmm. That structure has a formation energy of −0.488 eV per atom and 16.7 Å³ per atom, and is listed with 4 atoms in its primitive cell. On its own mesh of k-points, that structure's gap is zero in r²SCAN.", "No lower state came from starting with parallel spins."]}, "run_times": {"relaxation_and_ground_state": ["The learned potential PET-MAD, first guess at the structure, which DFT may not use (4 atoms): 9 s on 4 vCPUs (Intel Xeon).", "r²SCAN single point, 4 runs (4 atoms): from 5 s (8×8×8 k-mesh, light settings) to 6 s (8×8×8 k-mesh, spin-polarised, light settings) on 4 vCPUs (AMD EPYC), summing to 22 s.", "r²SCAN relaxation, 2 runs (4 atoms, 4 steps): 8 s (8×8×8 k-mesh) and 14 s (15×15×15 k-mesh) on 4 vCPUs (AMD EPYC).", "r²SCAN single point with band energies (4 atoms, 9×9×9 k-mesh, bands at 132 k-points): 7 s on 4 vCPUs (AMD EPYC).", "Together these used 4.0 vCPU-minutes."]}}